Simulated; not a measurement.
{"formula": "AuInSe2", "space_group": "P-42_1m", "property": "Bader charges", "method": {"name": "r²SCAN+rVV10, with Bader's analysis of the density", "program": "our DFT code", "known_error": "In our tests on over 100 crystals, our DFT code's and VASP's mean charges of an element differed by 0.01 e in the median, and by about 0.3 e at most, in perchlorates, where our DFT code's match a calculation with all the electrons."}, "notes": ["A Bader charge is not an oxidation state: in a salt it's usually smaller, and in an alloy it also counts how the atoms share the space.", "Our own script averages the atoms' charges, and gives any maximum of the density on a bond between two like atoms of a non-metal or metalloid to those atoms.", "The values leave out spin–orbit coupling.", "The remaining notes are on the crystal's structure and ground state.", "The gap in r²SCAN+rVV10 is typically 20 to 30% too narrow, by our tests.", "With spin–orbit coupling a gap in r²SCAN+rVV10 is usually too narrow, so it needn't be nearer the real one than the gap without."], "caution": "The crystal's structure or ground state is in some doubt; see the notes after the results.", "values": {"mean_charges_e": {"Au": -0.07, "In": 1.13, "Se": -0.53}, "mean_basin_volumes_Å3": {"Au": 28.0, "In": 19.4, "Se": 29.9}}, "structure": {"cell": {"a": 5.818, "c": 6.338}, "sites": [["Au", "2c", 0, 0.5, 0.3031], ["In", "2a", 0, 0, 0], ["Se", "4e", 0.2077, 0.7077, 0.742]], "relaxed_in": "r²SCAN+rVV10", "starting_structure": "a calculated one from the Alexandria database"}, "ground_state": {"method": "r²SCAN+rVV10", "program": "our DFT code", "energy_above_hull_meV_per_atom": 23, "magnetic_order": "none"}, "notes_on_the_results": {"notes": ["The remaining notes are on the crystal's structure and ground state.", "Another structure of this formula, one from OQMD in space group I-42m, lies 7 meV per atom below the crystal."]}, "run_times": {"this_property": ["Our DFT code, r²SCAN+rVV10 single point with Bader charges (8 atoms, 192 k-points): 23 s on 4 vCPUs (AMD EPYC)."]}}